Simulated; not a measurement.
{"formula": "Sr2Bi", "space_group": "I4/mmm", "property": "Raman spectrum", "method": {"name": "harmonic modes at Γ, from force constants by displacements in r²SCAN+rVV10", "program": "The DFT code, with our own scripts for the modes and their symmetries", "known_error": "In our tests on 8 metals, half of 23 measured Raman lines were met within 2.1%, but three were 13 to 15% off."}, "notes": ["Only a few kinds of bond are examined in naming a mode's motion, so it may also stretch others.", "The lines' areas aren't calculated.", "The k-points can move a metal's low modes far: in our tests a denser mesh raised one by half in one metal, and made a large imaginary one real in another.", "The vibrations are calculated without spin–orbit coupling, which can shift them with such heavy atoms."], "caution": "Some of these results are doubtful; see the notes after them.", "structure": {"cell": {"a": 5.083, "c": 17.989}, "sites": [["Sr", "4c", 0, 0.5, 0], ["Sr", "4e", 0, 0, 0.1771], ["Bi", "4e", 0, 0, 0.3646]], "relaxed_in": "r²SCAN+rVV10", "starting_structure": "a calculated one from the Materials Project"}, "values": {"lines_allowed_by_symmetry": 4, "strongest_line_cm-1": null, "strongest_line_percent_of_area": null, "strongest_line_efficiency_1e-9_per_cm_per_sr": null, "total_efficiency_1e-9_per_cm_per_sr": null, "lines": [{"frequency_cm-1": 49, "symmetry": "Eg", "kinetic_energy_and_motion": "Bi 87%"}, {"frequency_cm-1": 82, "symmetry": "A1g", "kinetic_energy_and_motion": "Bi 92%"}, {"frequency_cm-1": 83, "symmetry": "Eg", "kinetic_energy_and_motion": "Sr 87%; stretches Sr–Bi"}, {"frequency_cm-1": 114, "symmetry": "A1g", "kinetic_energy_and_motion": "Sr 92%"}], "optical_modes_by_where_symmetry_allows_them": {"Raman": "2A1g + 2Eg", "infrared": "2A2u + 3Eu", "neither Raman nor infrared": "B2u"}}, "ground_state": {"method": "r²SCAN+rVV10", "program": "dft", "energy_above_hull_meV_per_atom": 25, "magnetic_order": "none"}, "notes_on_the_results": {"notes": ["In r²SCAN+rVV10 the crystal has no gap, so any laser would be in resonance.", "A separate calculation of its harmonic spectrum, by frozen waves, found no imaginary mode at its own wavevectors."]}, "run_times": {"this_property": ["r²SCAN+rVV10 finite-difference Γ-point phonons with their ground state (6 atoms, 392 k-points): 96 s on 16 vCPUs (AMD EPYC)."]}}